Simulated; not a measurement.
{"step": "TiNCl3* → TiCl3* + N*", "face": "TiN(100)", "about": "Part of a network of reactions for the thermal atomic layer deposition of TiN on itself. The slab was cut from the crystal at rev-vdW-DF2's lattice (a = 4.230 Å), and is 6.4 Å thick, with its lowest 50% of atoms held and N and Ti outermost. In rev-vdW-DF2 it had the lowest surface energy of 6 endings with the film's own formula, of 6 low-index faces that aren't polar, each in its smallest cell. In rev-vdW-DF2's tests of this slab with Cl, CO and an adatom, a finer k-mesh than the energies' moved an energy of adsorption by up to 0.03 eV (1.4%), a wider cell (where the site was the same) by 0.010 eV (0.5%), and more held layers by 0.12 eV (6.2%), where the percentages are of those energies' mean size. Its low work function can bring the program's warning of density in the vacuum, but 7.5 Å more vacuum moved the energies of NH₃, NH₂ and Br by under 0.001 eV (0.1% of their binding). Vibrations are taken on a rigid slab, so by the reduced mass the stretch of a bond to one of its N, other than H's, can be a quarter or more too low.", "method": "Plane-wave PAW DFT in our DFT code. rev-vdW-DF2 made the structures and vibrations, from starts that learned potentials proposed, and r²SCAN+rVV10, optB88-vdW and RPBE are single points on those structures. optB88-vdW is close kin to rev-vdW-DF2, so their agreement shows little, and RPBE has no dispersion, so it binds large fragments too weakly. A star marks what is adsorbed. Each fragment is alone in its cell on a clean face, where a film that grows is crowded and rough. Energies are electronic, with no zero-point energy unless they say so. The slab is Ti48N48, with its lowest 48 atoms held, in a cell of 1.07 nm² by 22.5 Å, with a dipole correction. Its k-mesh is 2×2 shifted for structures and 3×3 for energies, which are extrapolated from a Gaussian smearing of 0.2 eV. Each energy had a search for lower electronic states. rev-vdW-DF2's also tested for a magnet, and the other methods have spin only where it found one. Wavenumbers are with the slab held still, so by the reduced mass the stretch of a bond to one of its atoms is too low, by up to about half where that atom is much the lighter. Reactants and products are each at their lowest found, and apart, from runs that aren't among those timed here. Atoms count as bonded within 1.22 times the sum of their covalent radii plus 0.1 Å, and hollows of different stacking aren't told apart.", "search": "The learned potential PET-MAD began 18 scans and 40 guesses with the bonds half made, and refined the lowest, which it also tried at 24 other places. Another learned potential climbed from 32 copies of the lowest tops. DFT tried 1 of the lowest paths, and a lower one may exist. Moves between sites and conformers are taken to be faster than the step. One calculator jumped between all these structures, which is the likely cause of any warning on its trajectory's energy.", "known_errors": ["Against 15 barriers of small molecules on Ru, Rh, Ir and NiAl, derived from measurements (three are those of functionals that match molecular beams, one of them RPBE), the mean absolute error was 0.41 eV (46% of the mean size) in rev-vdW-DF2, 0.50 (55%) in r²SCAN+rVV10, 0.35 (39%) in optB88-vdW and 0.16 (18%) in RPBE. On average rev-vdW-DF2 put the 7 from the gas 0.56 eV (77%) too low, the 5 splittings on the surface 0.29 eV (31%) too low and the 3 recombinations 0.28 eV (22%) too high. In rev-vdW-DF2, 29 differences between them of over 0.2 eV (0.87 on average) were 58% off, and 86% had the right sign. So rev-vdW-DF2 missed our pass mark (0.2 eV and 25%, with differences under 50% off and 85% right in sign). RPBE met it. Trends between faces are barely tested. No measured case had a halogen, a precursor or a large ligand, or was on Mo or a silicide.", "In all 26 whole reactions that were checked against tabulated enthalpies (of metal halides, carbonyls and RuO₄), all four methods put the way from the gaseous precursor to the film too far uphill, by a mean 1.6 to 1.9 eV a molecule (47% to 57% of the mean size). Their spread doesn't show this error, and how it's shared among the steps is unknown.", "A random 162 steps were searched again on PET-MAD alone, about three times as hard and from another seed. In rev-vdW-DF2 its top was over 0.1 eV lower (about 14% of a typical barrier) in 24, and that much higher in 11. Only 10 of the lower ones were converged saddles that lead to the products, and those were at most 0.5 eV lower.", "As a test of the program alone, VASP made r²SCAN+rVV10 single points on the same structures for 1099 steps of smaller fragments without spin. Its barriers differed from our DFT code's by a mean 0.004 eV (0.6% of their mean size), and by at most 0.03."], "outcome": "The top is a saddle that was converged on DFT's forces, with a negative curvature along its mode. DFT relaxations from its two sides gave the structures before and after it. Those could stop at 0.05 eV/Å, so either may be a shelf and no true minimum.", "top_above_the_reactants_eV": {"rev-vdW-DF2": 2.46, "r²SCAN+rVV10": 2.76, "optB88-vdW": 2.6, "RPBE": 2.6, "range": "0.30 eV, 12% of their mean size (0.30 eV without RPBE)"}, "reaction_energy_eV": {"rev-vdW-DF2": 2.44, "r²SCAN+rVV10": 2.66, "optB88-vdW": 2.57, "RPBE": 2.46, "range": "0.22 eV, 9% of their mean size (0.22 eV without RPBE)", "signs": "agree"}, "rates": {"about": "By transition-state theory, at kT/h over the highest in free energy of the top and the two sides, with no tunnelling, diffusion or count of equivalent paths. Where two fragments meet, a constant is per site, and is to be multiplied by both coverages. The adsorbate's atoms vibrate harmonically on a rigid slab, with imaginary modes and those under 50 cm⁻¹ raised to that, which understates the entropy of what is loosely bound.", "°C": [200, 300, 400], "forward": {"rev-vdW-DF2_zero_point_change_to_the_top_eV": -0.03, "rev-vdW-DF2_prefactor_over_the_top_at_300_°C_per_s": "9.9e+12", "log10_rate_constant_per_s": {"rev-vdW-DF2": [-13.0, -8.4, -5.2], "r²SCAN+rVV10": [-16.1, -11.0, -7.4], "optB88-vdW": [-14.4, -9.6, -6.2], "RPBE": [-14.4, -9.6, -6.2], "range": [3.1, 2.6, 2.2], "range_without_RPBE": [3.1, 2.6, 2.2]}}, "backward": {"rev-vdW-DF2_zero_point_change_to_the_top_eV": -0.01, "rev-vdW-DF2_prefactor_over_the_top_at_300_°C_per_s": "1.6e+12", "log10_rate_constant_per_s": {"rev-vdW-DF2": [12.1, 12.1, 12.1], "r²SCAN+rVV10": [11.2, 11.4, 11.5], "optB88-vdW": [12.0, 12.0, 12.0], "RPBE": [10.8, 11.0, 11.2], "range": [1.3, 1.1, 0.9], "range_without_RPBE": [0.9, 0.7, 0.6]}}}, "in_rev-vdW-DF2": {"apart": {"TiNCl3*": "Ti to 1 N and 4 Ti; Cl to 1 Ti (×3); N to 1 Ti", "TiCl3*": "Ti to 1 N and 4 Ti; Cl to 1 Ti (×3)", "N*": "N to 1 N and 2 Ti"}, "along_the_path": {"before": {"eV_against_the_top_on_the_structures_mesh": -0.41, "parting_Ti1–N5_Å": 1.91, "bonded": "Ti to 1 N and 4 Ti; Cl to 1 Ti (×3); N to 1 N and 2 Ti"}, "top": {"eV_against_the_top_on_the_structures_mesh": 0.0, "parting_Ti1–N5_Å": 2.63, "bonded": "Ti to 1 N and 4 Ti; Cl to 1 Ti (×3); N to 1 N and 2 Ti"}, "after": {"eV_against_the_top_on_the_structures_mesh": -0.05, "parting_Ti1–N5_Å": 3.28, "bonded": "Ti to 1 N and 4 Ti; Cl to 1 Ti (×3); N to 1 N and 2 Ti"}}, "at_the_top": {"bonds_to_the_slab_Å": {"Ti1–N(s)": [1.93], "Ti1–Ti(s)": [2.82, 2.93, 3.1, 3.21], "Cl2–Ti(s)": [2.58], "Cl3–Ti(s)": [2.68], "Cl4–Ti(s)": [2.5], "N5–N(s)": [1.41], "N5–Ti(s)": [2.01, 2.19]}, "own_bonds_Å": {"Ti1–Cl2": 2.34, "Ti1–Cl3": 2.36, "Ti1–Cl4": 2.41}, "bader_charge_e": -1.15, "bader_charges_e": {"Ti1": 1.65, "Cl2": -0.65, "Cl3": -0.67, "Cl4": -0.65, "N5": -0.82}, "work_function_eV": {"clean": 3.17, "with_it": 4.27}, "d_band_centre_of_the_bonded_atoms_when_clean_eV": 0.79, "moment_of_the_cell_μB": 0.23, "largest_move_of_a_slab_atom_Å": 0.22, "wavenumbers_cm-1": "34i 70 88 100 143 158 162 188 236 246 278 354 371 463 652", "structure_Å": "Ti1 0.00 0.00 1.95; Cl2 2.17 0.71 2.48; Cl3 -2.13 -0.82 2.57; Cl4 -0.76 2.22 2.49; N5 1.51 -2.00 1.16; Ti(s) -0.81 2.27 -0.01; Ti(s) 1.82 0.73 -0.08; Ti(s) -2.51 -0.30 -0.03; Ti(s) -0.03 -2.07 -0.12; N(s) -0.31 0.12 0.05; Ti(s) 2.46 -3.58 -0.03; N(s) 2.14 -1.42 0.04"}}, "run_times": ["a search for a fragment's poses with the learned potential PET-MAD (101 atoms): 647 s on 16 vCPUs (Intel Xeon).", "a search for a step's saddles with the learned potential PET-MAD (101 atoms): 377 s on 16 vCPUs (Intel Xeon).", "rev-vdW-DF2 search for a saddle and its ends in our DFT code, with the learned potential PET-MAD choosing the steps (101 atoms): 672 s on 16 vCPUs (AMD EPYC).", "rev-vdW-DF2 relaxation of a slab in our DFT code (96 atoms): 72 s on 16 vCPUs (Intel Xeon).", "rev-vdW-DF2 single point on a slab in our DFT code, with a search for lower electronic states, 2 runs (96 atoms): 50 to 317 s each on 16 vCPUs (AMD EPYC, Intel Xeon).", "r²SCAN+rVV10 single point on a slab in our DFT code, with a search for lower electronic states (96 atoms): 131 s on 16 vCPUs (AMD EPYC).", "optB88-vdW single point on a slab in our DFT code, with a search for lower electronic states (96 atoms): 105 s on 16 vCPUs (Intel Xeon).", "RPBE single point on a slab in our DFT code, with a search for lower electronic states (96 atoms): 47 s on 16 vCPUs (Intel Xeon).", "searches for saddles and their ends with a learned potential, and not DFT (101 atoms): 12 s on one shared H100.", "rev-vdW-DF2 single point on a slab in our DFT code, with a search for lower electronic states (101 atoms): 176 s on 32 vCPUs (AMD EPYC).", "r²SCAN+rVV10 single point on a slab in our DFT code, with a search for lower electronic states (101 atoms): 797 s on 32 vCPUs (Intel Xeon).", "optB88-vdW single point on a slab in our DFT code, with a search for lower electronic states (101 atoms): 398 s on 32 vCPUs (Intel Xeon).", "RPBE single point on a slab in our DFT code, with a search for lower electronic states (101 atoms): 148 s on 32 vCPUs (Intel Xeon).", "rev-vdW-DF2 force constants of an adsorbate by finite differences in our DFT code (101 atoms): 716 s on 16 vCPUs (AMD EPYC)."]}